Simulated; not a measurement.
{"formula": "La2Cu4AuGe3", "space_group": "P-4m2", "property": "relaxed structure and formation energy", "method": {"name": "r²SCAN", "program": "dft", "known_error": "On alloys and other crystals with few anions or none in our tests, it missed measured formation enthalpies by 0.05 eV per atom and volumes by 1.5% on average. Its competing phases and elements may have used any of our builds. Put on one zero, their energies agreed within 0.13 meV per atom in nine of ten, but about one magnetic run in fifty ended in another state."}, "notes": ["A learned potential took the relaxation's first steps, and DFT finished it. No distortion of lower symmetry was looked for, except any that an order of spins or orbitals brings, so the crystal may be unstable against one.", "The values with spin–orbit coupling rest on a further run, with no atom moved. All the others leave it out.", "The hull is built from a list of measured and predicted phases of these elements, in the same method. Most of those were relaxed by a learned potential and then loosely by DFT, which in a few left the potential's cell as it was.", "In our tests the cohesive energies of 22 transition metals missed by 0.4 eV per atom on average, and a compound carries its elements' errors in proportion.", "The states at the Fermi level are averaged over about 0.1 eV.", "A label such as Cu1 counts that element's sites, in the structure's order.", "The formation energy is relative to double hcp La, fcc Cu, fcc Au and diamond Ge.", "Our list of phases has no other structure of this formula, so none was compared."], "structure": {"cell": {"a": 4.303, "c": 9.945}, "sites": [["La", "2g", 0, 0.5, 0.2425], ["Cu", "1a", 0, 0, 0], ["Cu", "1b", 0.5, 0.5, 0], ["Cu", "2g", 0, 0.5, 0.6327], ["Au", "1c", 0.5, 0.5, 0.5], ["Ge", "1d", 0, 0, 0.5], ["Ge", "2g", 0, 0.5, 0.8731]], "relaxed_in": "r²SCAN", "before_relaxation": {"source": "a calculated one from the Alexandria database", "space_group": "P-4m2", "cell": {"a": 4.343, "c": 9.976}, "sites": [["La", "2g", 0, 0.5, 0.2422], ["Cu", "1a", 0, 0, 0], ["Cu", "1b", 0.5, 0.5, 0], ["Cu", "2g", 0, 0.5, 0.6335], ["Au", "1c", 0.5, 0.5, 0.5], ["Ge", "1d", 0, 0, 0.5], ["Ge", "2g", 0, 0.5, 0.8737]]}}, "values": {"formation_energy_eV_per_atom": -0.54, "energy_above_hull_meV_per_atom": 53, "cohesive_energy_eV_per_atom": 4.39, "band_gap_eV": 0.0, "states_at_fermi_level_per_eV_per_atom": 0.37, "unenhanced_sommerfeld_coefficient_mJ_per_K2_per_mol_of_atoms": 0.88, "density_g_per_cm3": 8.54, "volume_Å3_per_atom": 18.41, "magnetic_order": "none", "formation_energy_with_spin_orbit_eV_per_atom": -0.544, "band_gap_with_spin_orbit_eV": 0.0, "states_at_fermi_level_with_spin_orbit_per_eV_per_atom": 0.39, "dimensions_of_bonding": 3, "is_polar": false, "nearest_neighbours_Å": {"Cu–Ge": 2.39, "Cu–Au": 2.52, "La–Cu": 3.23}, "neighbours": {"La": "8 Cu (4 at 3.23 and 4 at 3.29 Å), 6 Ge (4 at 3.25 and 2 at 3.34 Å) and 2 Au at 3.34 Å [1 more Ge at 3.67 Å]", "Cu1 and Cu2": "4 Ge at 2.49 Å, 4 Cu at 3.04 Å and 4 La at 3.23 Å", "Cu3": "3 Ge (1 at 2.39 and 2 at 2.52 Å), 2 Au at 2.52 Å and 4 La at 3.29 Å", "Au": "4 Cu at 2.52 Å, 4 Ge at 3.04 Å and 4 La at 3.34 Å [distorted cuboctahedron]", "Ge1": "4 Cu at 2.52 Å, 4 Au at 3.04 Å and 4 La at 3.34 Å [distorted cuboctahedron]", "Ge2": "5 Cu (1 at 2.39 and 4 at 2.49 Å) and 4 La at 3.25 Å [1 more La at 3.67 Å]"}, "shortest_distances_of_other_pairs_Å": {"Ge–Ge": 3.95}, "lowest_mixture_of_other_formulas": [{"formula": "LaCu2Ge2", "space_group": "I4/mmm", "share_of_atoms": 0.5, "formation_energy_eV_per_atom": -0.601, "structure_is_from": "the Materials Project"}, {"formula": "LaAuGe", "space_group": "P6_3mc", "share_of_atoms": 0.3, "formation_energy_eV_per_atom": -0.977, "structure_is_from": "the Materials Project"}, {"formula": "Cu", "share_of_atoms": 0.2}], "energy_above_that_mixture_meV_per_atom": 53}, "notes_on_the_results": {"notes": ["No lower state came from starting with parallel or opposed spins."]}, "run_times": {"relaxation_and_ground_state": ["The learned potential PET-MAD, first guess at the structure, which DFT may not use (10 atoms): 17 s on 4 vCPUs (AMD EPYC).", "r²SCAN single point, 8 runs (10 atoms): from 12 s (196 k-points, light settings) to 35 s (192 k-points, spin-polarised, light settings) on 4 vCPUs (AMD EPYC), summing to 3.0 min.", "r²SCAN single point, 4 runs (20 atoms, spin-polarised, light settings): from 17 s (98 k-points) to 29 s (96 k-points) on 16 vCPUs (AMD EPYC), summing to 84 s.", "r²SCAN relaxation (10 atoms, 200 k-points, 7 steps): 40 s on 4 vCPUs (AMD EPYC).", "r²SCAN relaxation (10 atoms, 486 k-points, 5 steps): 19 s on 16 vCPUs (AMD EPYC).", "r²SCAN single point with band energies (10 atoms, 256 k-points, bands at 126 k-points): 16 s on 16 vCPUs (AMD EPYC).", "r²SCAN single point with density of states (10 atoms, 147 k-points, 1,176-point k-mesh for the density of states): 28 s on 4 vCPUs (AMD EPYC).", "r²SCAN+SOC single point with density of states (10 atoms, 147 k-points, 1,176-point k-mesh for the density of states): 46 s on 16 vCPUs (AMD EPYC).", "Together these used 62 vCPU-minutes."]}}